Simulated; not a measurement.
{"formula": "CsZnTiCl6", "space_group": "C2", "property": "relaxed structure and formation energy", "method": {"name": "r²SCAN+U+rVV10 (U = 1.4 eV on Ti)", "program": "dft", "known_error": "On oxides and halides with a U in our tests, it missed measured formation enthalpies by 0.03 eV per atom and volumes by 2% on average. Its competing phases and elements may have used any of our builds. Put on one zero, their energies agreed within 0.13 meV per atom in nine of ten, but about one magnetic run in fifty ended in another state."}, "notes": ["A learned potential took the relaxation's first steps, and DFT finished it. No distortion of lower symmetry was looked for, except any that an order of spins or orbitals brings, so the crystal may be unstable against one.", "The hull is built from a list of measured and predicted phases of these elements, in the same method. Most of those were relaxed by a learned potential and then loosely by DFT, which in a few left the potential's cell as it was.", "The energies of the metals with a U, and of O₂, F₂ and Cl₂, each have a shift that is fitted to measured formation enthalpies.", "A label such as Cl1 counts that element's sites, in the structure's order.", "The crystal's structure is within 0.1 Å of space group P312.", "The formation energy is relative to bcc Cs, hcp Zn, Ti's fitted energy and Cl₂'s fitted energy.", "Our list of phases has no other structure of this formula, so none was compared.", "Its gap is called direct or indirect in the zone of the magnetic cell, which is twice as large as the crystal's primitive cell and folds its bands.", "In our tests on five chlorides and bromides, the gap in r²SCAN with a U was up to 1.5 eV too narrow.", "r²SCAN+U+rVV10 can choose the wrong magnetic order, or give one to a crystal that really has none.", "A U can give moments to a compound with one d electron that really has none, as it does the metal SrVO₃, and VO₂, whose ions really pair.", "With a U, an order of the d orbitals can distort a crystal far more than it really does."], "caution": "Some of these results are doubtful; see the notes after them.", "values": {"formation_energy_eV_per_atom": -1.809, "energy_above_hull_meV_per_atom": 50, "band_gap_eV": 1.86, "gap_is_direct": true, "least_direct_gap_eV": 1.86, "density_g_per_cm3": 2.82, "volume_Å3_per_atom": 30.07, "magnetic_order": "antiferromagnetic", "kind_of_order_is_decided_in_this_method": false, "net_moment_μB_per_formula_unit": 0.0, "dimensions_of_bonding": 3, "is_polar": false, "nearest_neighbours_Å": {"Ti–Cl": 2.42, "Zn–Cl": 2.43, "Cs–Cl": 3.42}, "neighbours": {"Cs": "6 Cl (4 at 3.42 and 2 at 3.43 Å)", "Zn": "6 Cl (2 at 2.43, 2 at 2.46 and 2 at 2.47 Å) [ZnCl₆ octahedron, angles 81 to 99°]", "Ti": "6 Cl (2 at 2.42, 2 at 2.44 and 2 at 2.45 Å) [TiCl₆ octahedron, angles 83 to 97°]", "Cl1": "1 Ti at 2.44 Å, 1 Zn at 2.47 Å (Ti–Cl–Zn 98°) and 1 Cs at 3.42 Å", "Cl2": "1 Ti at 2.42 Å, 1 Zn at 2.46 Å (Ti–Cl–Zn 97°) and 1 Cs at 3.43 Å", "Cl3": "1 Zn at 2.43 Å, 1 Ti at 2.45 Å (Zn–Cl–Ti 97°) and 1 Cs at 3.42 Å"}, "shortest_distances_of_other_pairs_Å": {"Zn–Ti": 3.65}, "lowest_mixture_of_other_formulas": [{"formula": "CsTi2Cl7", "space_group": "P2/c", "share_of_atoms": 0.556, "formation_energy_eV_per_atom": -2.041, "structure_is_from": "the Materials Project"}, {"formula": "CsZn2Cl5", "space_group": "P31m", "share_of_atoms": 0.444, "formation_energy_eV_per_atom": -1.633, "structure_is_from": "our own calculations"}], "energy_above_that_mixture_meV_per_atom": 50}, "structure": {"cell": {"a": 6.36, "b": 10.983, "c": 7.75, "beta": 90.34}, "sites": [["Cs", "2a", 0, 0, 0], ["Zn", "2b", 0, 0.3297, 0.5], ["Ti", "2b", 0, 0.6667, 0.5], ["Cl", "4c", 0.1307, 0.5001, 0.6783], ["Cl", "4c", 0.1827, 0.8141, 0.6791], ["Cl", "4c", 0.1877, 0.1858, 0.6823]], "relaxed_in": "r²SCAN+U+rVV10 (U = 1.4 eV on Ti)", "before_relaxation": {"source": "a calculated one from the Alexandria database", "space_group": "P312", "cell": {"a": 6.501, "c": 7.784}, "sites": [["Cs", "1a", 0, 0, 0], ["Zn", "1d", "1/3", "2/3", 0.5], ["Ti", "1f", "2/3", "1/3", 0.5], ["Cl", "6l", 0.3849, 0.0068, 0.3196]]}}, "notes_on_the_results": {"notes": ["The lowest orders that were compared lie within 1 meV per magnetic atom of each other, so in this method the crystal would order only below about 10 K, if at all, unless other pairs of spins couple more strongly.", "The crystal's relaxation began in space group P312 with 9 atoms in the primitive cell, and didn't keep that symmetry.", "Through its 6 Cl, Zn shares edges with 3 Ti. Through its 6 Cl, Ti shares edges with 3 Zn. That count leaves out Cs.", "The magnetic order is undecided, since the lowest states are too close to rank with confidence.", "The gap depends on the order: in r²SCAN+U+rVV10 and on the same k-points, another state, with a net moment of 1.0 μB per formula unit, has a gap that is 0.12 eV narrower.", "Occupations of the d shells' natural orbitals, out of 1 for each spin, with U = 1.4 eV on Ti: Ti, majority 0.99, 0.26, 0.24, 0.10 × 2 and minority 0.23, 0.22, 0.09 × 2, 0.06.", "The electrons with a U may settle in several states, and this is the lowest that a search found in this cell. The orbitals with a U have less symmetry than the starting structure, and the atoms were free to follow."]}, "run_times": {"relaxation_and_ground_state": ["The learned potential PET-MAD, first guess at the structure, which DFT may not use (9 atoms): 12 s on 4 vCPUs (AMD EPYC).", "r²SCAN+U+rVV10 single point, 9 runs (9 atoms): from 13 s (45 k-points, light settings) to 36 s (45 k-points, spin-polarised) on 4 vCPUs (Intel Xeon), summing to 4.0 min.", "r²SCAN+U+rVV10 single point, 7 runs (18 atoms, spin-polarised, light settings): from 6 s (12 k-points) to 21 s (24 k-points) on 16 vCPUs, summing to 1.8 min.", "r²SCAN+U+rVV10 search for the lowest filling of the orbitals, 3 runs (spin-polarised, light settings): from 65 s (18 atoms, 8 k-points) to 2.6 min (9 atoms, 12 k-points) on 4 vCPUs (Intel Xeon), summing to 6.0 min.", "r²SCAN+U+rVV10 relaxation, 6 runs (spin-polarised): from 17 s (9 atoms, 48 k-points, 5 steps) to 60 s (9 atoms, 144 k-points, 2 steps) on 16 vCPUs (Intel Xeon), summing to 3.9 min.", "r²SCAN+U+rVV10 single point with band energies, 2 runs (18 atoms, 72 k-points, spin-polarised): 36 s (bands at 8 k-points) and 48 s (bands at 52 k-points) on 16 vCPUs (Intel Xeon).", "Together these used 2.6 vCPU-hours."]}}